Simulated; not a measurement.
{"formula": "C15H18O3S2", "space_group": "Cc", "property": "spin–orbit splittings at the band edges", "method": {"name": "r²SCAN with spin–orbit coupling", "program": "dft", "known_error": "In our tests on 11 semiconductors with no atom heavier than tellurium, r²SCAN's split-off energies were typically 5% under the measured ones (in Carrier and Wei, arXiv:cond-mat/0403409), while its gaps are usually too narrow, and its spin splittings have had only one test against measurement (Sakano et al., arXiv:1205.3005)."}, "notes": ["The bands, and so the gap, were made self-consistent with spin–orbit coupling, with no atom moved.", "Coordinates of k are in the reciprocal axes of the conventional cell.", "The remaining notes are on the crystal's structure and ground state.", "In a crystal of molecules, the gap in r²SCAN+rVV10 was typically 35 to 45% narrower than by G₀W₀ in our tests."], "values": {"r²SCAN_gap_without_the_coupling_eV": 2.6, "r²SCAN_gap_with_the_coupling_eV": 2.6, "valence_top_at": "zone-boundary point k = (0.5, 0.5, −0.5)", "conduction_bottom_at": "zone-boundary point k = (0.5, 0.5, −0.5)", "valence_spin_splitting_meV": 0, "valence_spin_splitting_coefficient_α_eV_Å": "under 0.05", "conduction_spin_splitting_meV": 0, "conduction_spin_splitting_coefficient_α_eV_Å": "under 0.05"}, "structure": {"cell": {"a": 7.744, "b": 15.068, "c": 12.598, "beta": 103.39}, "sites": [["C", "4a", 0, 0.0221, 0], ["C", "4a", 0.0363, 0.106, 0.9396], ["C", "4a", 0.0643, 0.3321, 0.7931], ["C", "4a", 0.0968, 0.2799, 0.9879], ["C", "4a", 0.0978, 0.1807, 0.0233], ["C", "4a", 0.1598, 0.2958, 0.8853], ["C", "4a", 0.1789, 0.088, 0.776], ["C", "4a", 0.1892, 0.0877, 0.8862], ["C", "4a", 0.2211, 0.3314, 0.0803], ["C", "4a", 0.3489, 0.2805, 0.8823], ["C", "4a", 0.3612, 0.0622, 0.9467], ["C", "4a", 0.3908, 0.306, 0.7902], ["C", "4a", 0.3681, 0.3691, 0.3548], ["C", "4a", 0.4076, 0.1842, 0.4789], ["C", "4a", 0.4752, 0.0436, 0.8819], ["H", "4a", 0.0668, 0.1044, 0.7106], ["H", "4a", 0.1109, 0.4786, 0.4059], ["H", "4a", 0.1188, 0, 0.0583], ["H", "4a", 0.1687, 0.3276, 0.1531], ["H", "4a", 0.2259, 0.4011, 0.0578], ["H", "4a", 0.261, 0.3532, 0.3945], ["H", "4a", 0.355, 0.3038, 0.0994], ["H", "4a", 0.3112, 0.2105, 0.4092], ["H", "4a", 0.3268, 0.4257, 0.3008], ["H", "4a", 0.3626, 0.2007, 0.5523], ["H", "4a", 0.3985, 0.0569, 0.0348], ["H", "4a", 0.3888, 0.313, 0.3051], ["H", "4a", 0.4101, 0.1122, 0.4712], ["H", "4a", 0.4425, 0.2507, 0.9505], ["H", "4a", 0.3977, 0.4653, 0.545], ["H", "4a", 0.4264, 0.1485, 0.2706], ["H", "4a", 0.4564, 0.4694, 0.9403], ["H", "4a", 0.5147, 0.3033, 0.7646], ["O", "4a", 0.1448, 0.1633, 0.1197], ["O", "4a", 0.1452, 0.2937, 0.605], ["O", "4a", 0.2173, 0.4435, 0.6817], ["S", "4a", 0.1993, 0.3494, 0.7008], ["S", "4a", 0.3753, 0.0577, 0.7467]], "relaxed_in": "r²SCAN+rVV10", "starting_structure": "a measured one from the Crystallography Open Database"}, "ground_state": {"method": "r²SCAN+rVV10", "program": "dft", "energy_above_hull_meV_per_atom": 212, "magnetic_order": "none"}, "notes_on_the_results": {"notes": ["Without the coupling, neither edge is a threefold level that lies clear of the other bands, so no split-off energy is given.", "Spins at the valence edge: the band's two branches lie within 1 meV of each other. Near the zone-boundary point k = (0.5, 0.5, −0.5) they have no splitting that is linear in k, or one with a coefficient under 0.05 eV Å.", "Spins at the conduction edge: the band's two branches lie within 1 meV of each other. Near the zone-boundary point k = (0.5, 0.5, −0.5) they have no splitting that is linear in k, or one with a coefficient under 0.05 eV Å.", "The remaining notes are on the crystal's structure and ground state.", "Its volume ends 7% smaller than in the measured structure from which it began. The calculation leaves out thermal and zero-point expansion."]}, "run_times": {"this_property": ["r²SCAN single point, 2 runs (76 atoms): 18 s (12 k-points) and 73 s (75 k-points) on 16 vCPUs (Intel Xeon).", "r²SCAN single point with band energies, 2 runs (76 atoms, 12 k-points): 39 s (bands at 30 k-points) and 92 s (bands at 64 k-points) on 16 vCPUs (Intel Xeon).", "r²SCAN+SOC single point with band energies (76 atoms, 12 k-points, with a search for the band edges over many further k-points): 5.0 min on 16 vCPUs (Intel Xeon).", "Together these used 2.3 vCPU-hours."]}}